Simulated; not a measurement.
{"material": "a (100) superlattice of rutile TiO₂ and HfO₂, with 1 and 3 planes of cations in turn, stress-free", "wanted": "its permittivity, soft modes and gap, as a capacitor's dielectric", "series": ["a (100) superlattice of rutile TiO₂ and another oxide, with 1 and 3 planes of cations in turn, stress-free: that oxide changes", "a (hkl) superlattice of rutile TiO₂ and HfO₂, with 1 and 3 planes of cations in turn, stress-free: the layers' plane changes", "a (100) superlattice of rutile TiO₂ and HfO₂, stress-free: the number of planes of each changes"], "method": "Plane-wave PAW DFT in VASP 6.6.1 (a patched build, r10), at 0 K and without spin, in a neutral periodic cell, Ti₂Hf₆O₁₆. It has a cutoff of 600 eV, mostly the GW potentials, a correction for Pulay stress, and 12 k-points, moved a quarter of a step off Γ. The learned potential PET-MAD searched for distortions from 34 shaken starts, and PBEsol relaxed its lowest 2 minima and went on from the lowest. Each functional relaxed the atoms and the lattice itself, and went on downhill wherever a vibration at Γ was unstable, alone or with a strain, whose stiffness was taken from the learned potential. So only distortions with this cell's period were tried. Force constants are by central differences: along all 69 directions in PBEsol, and along the soft and polar ones (12 in r²SCAN+rVV10 and 14 in the LDA) in the others, with PBEsol's between the rest. Optical permittivities and Born charges are by perturbation theory, which VASP doesn't have for meta-GGAs. So each permittivity that is labelled r²SCAN+rVV10 has that functional's structure and forces, but PBEsol's optical part and Born charges on that structure. For fields of 1 MV/cm, the atoms are relaxed at fixed strain under the field's forces on their zero-field Born charges, with the symmetry that the field leaves. Gaps are on a finer mesh through Γ. A hybrid's is for the r²SCAN+rVV10 structure, as PBEsol's gap there plus the hybrid's change from it on a coarse mesh. The dielectric-dependent hybrid is PBE0 with its share of exact exchange set to 1 over PBEsol's mean optical permittivity there.", "definitions": "Permittivities are relative and at fixed strain, for one domain with classical ions at 0 K, and have no part from moving walls, hopping defects or carriers. a, b and c are the conventional axes of the ideal rutile structure, as this cell deforms them. Where it shears them, values along a, b and c are along the three perpendicular directions that lie nearest to them. A mean is a third of the trace. A numerical range is for every force constant being 0.1 eV/Å² stiffer or softer, and a permittivity is given as over a value where a direction that carries a dipole is too flat to resolve. The permittivity between two fields is the change in electric displacement over the change in field, each applied to the relaxed cell. An axis's soft mode is the lowest transverse vibration that gives at least a tenth of the ions' permittivity along it, or else the one that gives most. Where several give about a tenth, a slight change in the forces can change which that is. A negative frequency is an imaginary one. A polar distortion is one that allows a polarisation which the ions on their ideal sites wouldn't, and may be only a dopant's off-centring. Shifts are from the nearest ideal sites, less the anions' mean shift. Their polarisation has no part from the electrons, and includes that of the atoms that move around a dopant or vacancy, which isn't ferroelectricity. Space groups hold within 0.012 Å, and coordinations are Hoppe's effective ones. A cell's framework is the bonds of the cations on Ti's sites, up to 1.3 times each one's mean length. The cell counts as its phase while it keeps most of the ideal framework's bonds, gains few others, and keeps roughly its shape, so it may be tilted, distorted, or rebuilt around a dopant.", "known_errors": ["Against measurements, where the first method is judged by marks that were set beforehand. In these checks alone, a cell with any polar distortion counts as having a 1/ε of 0, since none of the measured crystals is ferroelectric.", "1/ε of rutile, anatase, SnO₂ and GeO₂ at room temperature, in r²SCAN+rVV10, PBEsol and the LDA: 7 values are off by a mean 27%, 31% and 21%, or with signs −23%, −31% and −19% (mark 20%). That misses.", "1/ε of rutile, titanates and BaZrO₃ under 50 K, in r²SCAN+rVV10, PBEsol and the LDA: 6 values are off by a mean 32%, 49% and 31%, or with signs −27%, −49% and −2.7% (mark 20%). That misses.", "1/ε between undoped oxides or their axes, in r²SCAN+rVV10, PBEsol and the LDA: 20 changes are off by 23%, 24% and 26% of their mean size (mark 50%); the sign is right in 20, 20 and 20 of 20 (mark 80%). That passes. Scored again afterwards, with each polar cell's own permittivity: 20 changes are off by 24%, 26% and 26% of their mean size; the sign is right in 20, 19 and 20 of 20.", "SrTiO₃'s permittivity between ±1 MV/cm at room temperature, from a fit that is probably extrapolated, and which of two directions in rutile a field lowers more, in r²SCAN+rVV10, PBEsol and the LDA: 1 value is off by 39%, 54% and 17%, or with signs 39%, 54% and 17% (mark 30%); the sign is right in 1, 1 and 1 of 1 (mark 100%). That misses.", "Undoped oxides' soft modes at room temperature, in r²SCAN+rVV10, PBEsol and the LDA: 11 values are off by a mean 17%, 27% and 15%, or with signs −14%, −27% and −9% (mark 15%). That misses.", "Undoped oxides' lattice constants at room temperature, in r²SCAN+rVV10, PBEsol and the LDA: 12 values are off by a mean 0.2%, 0.3% and 1.2%, or with signs −0.2%, −0.3% and −1.2% (mark 0.5%). That passes.", "Undoped oxides' optical permittivity, which for the first method is PBEsol's on its structure, in r²SCAN+rVV10, PBEsol and the LDA: 7 values are off by a mean 15%, 16% and 15%, or with signs 15%, 16% and 15% (mark 10%). That misses.", "Undoped oxides' gaps, mostly optical ones, in HSE06, the dielectric-dependent hybrid, r²SCAN+rVV10, PBEsol and the LDA: 18 values are off by a mean 8%, 6%, 29%, 42% and 40%, or with signs −2.6%, 3.0%, −29%, −42% and −40% (mark 10%); 11 changes are off by 38%, 20%, 38%, 48% and 43% of their mean size (mark 50%); the sign is right in 10, 11, 10, 9 and 10 of 11 (mark 80%). That passes.", "No superlattice has a check against measurements.", "Undoped rutile TiO₂ is much too soft here. Its permittivity in r²SCAN+rVV10 is about 270 along a and 440 along c, against a measured 90 and 167 at room temperature, and 115 and 251 at 4 K (Samara and Peercy). So it probably turns polar too readily with strain or dopants. In PBEsol even the stress-free crystal distorts, by its vibration at (½, ½, ¼), which the real one doesn't.", "A ferroelectric cell's permittivity is that of one frozen domain. So a dopant or strain that makes it more polar can lower it here, and yet raise it at room temperature, by bringing the Curie point nearer. No such permittivity has a check against measurements.", "A finer k-mesh moved a soft mode's force constant by up to 0.1 eV/Å² in rutile, anatase and SrTiO₃, which is about 3% of a permittivity of 100, and 30% of one of 1,000. Equivalent axes can differ by as much. Four cases were repeated whole on finer meshes, which moved their gaps by under 1%.", "In the first 63 repeats in Quantum ESPRESSO, with other potentials, PBEsol's 1/ε differed by a median 3%. Soft crystals differed more: KTaO₃'s permittivity was about 330 here and 2,500 there, and BaO's 109 and 75.", "The learned potential slightly favours polar forms. Of the first 135 cells that were searched again from another seed, two ended lower, by 1 and 4 meV per formula unit. "], "static_permittivity_normal_to_the_layers": {"r²SCAN+rVV10": 27.9, "PBEsol": 30.0, "LDA": 29.1}, "static_permittivity_along_a_b_c": {"r²SCAN+rVV10": [27.9, 28.8, 26.0], "PBEsol": [30.0, 31.0, 27.0], "LDA": [29.1, 30.2, 27.0]}, "mean_static_permittivity": {"r²SCAN+rVV10": 27.6, "PBEsol": 29.4, "LDA": 28.8}, "optical_permittivity_along_a_b_c": {"PBEsol on the r²SCAN+rVV10 structure": [5.0, 5.04, 5.44], "PBEsol": [4.98, 5.02, 5.39], "LDA": [5.05, 5.08, 5.49]}, "normal to the layers": {"static_permittivity's_numerical_range": {"r²SCAN+rVV10": [27.6, 28.2], "PBEsol": [29.7, 30.4], "LDA": [28.8, 29.5]}, "permittivity_between_fields_of_±1_MV_per_cm": {"r²SCAN+rVV10": 27.9, "PBEsol": 30.0, "LDA": 29.2}, "polarisation_gained_in_each_field_uC_per_cm2": {"r²SCAN+rVV10": [2.38, 2.38], "PBEsol": [2.57, 2.57], "LDA": [2.49, 2.49]}, "energy_stored_in_each_field_J_per_cm3": {"r²SCAN+rVV10": [1.19, 1.19], "PBEsol": [1.29, 1.29], "LDA": [1.25, 1.25]}}, "soft_mode_along_a_b_c_per_cm": {"r²SCAN+rVV10": [205, 205, 317], "PBEsol": [191, 191, 152], "LDA": [188, 197, 317]}, "its_share_of_the_ions'_permittivity": {"r²SCAN+rVV10": [0.11, 0.54, 0.85], "PBEsol": [0.25, 0.34, 0.1], "LDA": [0.13, 0.53, 0.86]}, "the_cell's_lowest_and_highest_optical_vibration_per_cm": {"PBEsol": [74, 807]}, "gap_eV": {"r²SCAN+rVV10": 3.34, "PBEsol": 2.97, "LDA": 2.91, "HSE06": 4.59, "dielectric-dependent hybrid": 4.79}, "dielectric-dependent_hybrid's_share_of_exact_exchange": 0.194, "space_group": {"r²SCAN+rVV10": "P2, with a polar distortion", "PBEsol": "P2, with a polar distortion", "LDA": "P2, with a polar distortion"}, "a_b_c_A": {"r²SCAN+rVV10": [4.759, 4.757, 3.182], "PBEsol": [4.766, 4.764, 3.179], "LDA": [4.729, 4.727, 3.156]}, "angles_deg": {"r²SCAN+rVV10": [90.0, 90.0, 90.8], "PBEsol": [90.0, 90.0, 90.9], "LDA": [90.0, 90.0, 90.8]}, "volume_per_formula_unit_A3": {"r²SCAN+rVV10": 36.01, "PBEsol": 36.09, "LDA": 35.27}, "mean_polar_shift_of_Ti_along_a_b_c_A": {"r²SCAN+rVV10": [0.0, 0.0, 0.253], "PBEsol": [0.0, 0.0, 0.272], "LDA": [0.0, 0.0, 0.248]}, "polarisation_of_the_ions'_shifts_by_formal_charges_uC_per_cm2": {"r²SCAN+rVV10": 12.1, "PBEsol": 13.0, "LDA": 11.9}, "what_explains_them_in_r²SCAN+rVV10": {"by_element": {"Ti": {"mean_bond_A": 1.917, "shortest_bond_A": 1.842, "coordination": 4.7, "largest_shift_A": 0.25, "mean_PBEsol_born_charge_along_a_b_c_e": [4.79, 5.29, 5.58]}, "Hf": {"mean_bond_A": 2.079, "shortest_bond_A": 2.07, "coordination": 6.0, "largest_shift_A": 0.07, "mean_PBEsol_born_charge_along_a_b_c_e": [5.72, 5.58, 6.25]}, "O": {"largest_shift_A": 0.11, "mean_PBEsol_born_charge_along_a_b_c_e": [-2.74, -2.75, -3.04]}}, "framework's_bonds": {"ideal": 48, "lost": 0, "new": 0}, "valence_edge": {"over_the_mean_potential_at_the_oxygen_cores_eV": 122.3, "elements'_shares": {"O": 0.99}}, "conduction_edge": {"over_the_mean_potential_at_the_oxygen_cores_eV": 125.64, "elements'_shares": {"Ti": 0.79, "Hf": 0.11, "O": 0.1}}}, "changes": {"from": "rutile TiO₂, stress-free", "1000 over the mean static permittivity": {"r²SCAN+rVV10": 33.2, "PBEsol": 31.9, "LDA": 30.7, "methods_agree_on_the_sign": "yes"}, "the gap, in eV": {"r²SCAN+rVV10": 1.13, "PBEsol": 1.1, "LDA": 1.07, "HSE06": 1.19, "dielectric-dependent hybrid": 1.79, "methods_agree_on_the_sign": "yes"}}, "r²SCAN+rVV10_structure": {"cell_A": [[-0.033, 4.757, 0.0], [0.0, 0.0, 6.363], [9.517, -0.065, 0.0]], "fractional_positions": {"Ti": "0.0000 0.0363 0.0000; 0.0000 0.5363 0.0000", "Hf": "0.4938 0.2478 0.2428; 0.4938 0.7478 0.2428; 0.0000 0.9967 0.5000; 0.5062 0.2478 0.7572; 0.0000 0.4967 0.5000; 0.5062 0.7478 0.7572", "O": "0.2901 0.9970 0.1438; 0.6904 0.9971 0.3435; 0.8097 0.2450 0.0931; 0.1951 0.2466 0.4004; 0.2901 0.4970 0.1438; 0.6904 0.4971 0.3435; 0.8097 0.7450 0.0931; 0.1951 0.7466 0.4004; 0.3096 0.9971 0.6565; 0.7099 0.9970 0.8562; 0.8049 0.2466 0.5996; 0.1903 0.2450 0.9069; 0.3096 0.4971 0.6565; 0.7099 0.4970 0.8562; 0.8049 0.7466 0.5996; 0.1903 0.7450 0.9069"}}, "run_times": ["a search with the learned potential PET-MAD (24 atoms): 75 s on 16 vCPUs (AMD EPYC).", "PBEsol relaxation in VASP, 3 runs (24 atoms): 175 to 335 s each on 16 vCPUs (AMD EPYC).", "PBEsol forces on displaced atoms in VASP, 3 runs (24 atoms): 831 to 1,262 s each on 16 vCPUs (AMD EPYC).", "r²SCAN+rVV10 relaxation in VASP (24 atoms): 651 s on 16 vCPUs (Intel Xeon).", "PBEsol permittivity and Born charges by perturbation theory in VASP, 2 runs (24 atoms): 1,010 to 1,096 s each on 16 vCPUs (AMD EPYC).", "r²SCAN+rVV10 forces on displaced atoms in VASP, 4 runs (24 atoms): 594 to 891 s each on 16 vCPUs (AMD EPYC).", "r²SCAN+rVV10 relaxation under constant forces in VASP (24 atoms): 752 s on 16 vCPUs (AMD EPYC).", "r²SCAN+rVV10 levels on a fine mesh in VASP (24 atoms): 706 s on 16 vCPUs (AMD EPYC).", "PBEsol relaxation under constant forces in VASP (24 atoms): 250 s on 16 vCPUs (AMD EPYC).", "PBEsol levels on a fine mesh in VASP, 2 runs (24 atoms): 412 to 464 s each on 16 vCPUs (AMD EPYC).", "LDA relaxation in VASP (24 atoms): 1,023 s on 16 vCPUs (AMD EPYC).", "LDA forces on displaced atoms in VASP, 3 runs (24 atoms): 182 to 816 s each on 16 vCPUs (AMD EPYC).", "LDA permittivity and Born charges by perturbation theory in VASP (24 atoms): 898 s on 16 vCPUs (Intel Xeon).", "LDA relaxation under constant forces in VASP (24 atoms): 135 s on 16 vCPUs (Intel Xeon).", "LDA levels on a fine mesh in VASP (24 atoms): 496 s on 16 vCPUs (AMD EPYC).", "HSE06 single point in VASP (24 atoms): 647 s on 32 vCPUs (Intel Xeon).", "dielectric-dependent hybrid single point in VASP (24 atoms): 876 s on 32 vCPUs (AMD EPYC)."]}